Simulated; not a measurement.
{"what": "The passage of one Sc atom through graphene with a six-atom hole (one ring) whose 6 rim atoms are replaced by O.", "series": ["Metals through graphene with a six-atom hole (one ring) whose 6 rim atoms are replaced by O (the metal changes)", "Sc through openings in graphene (the opening changes)"], "method": "Plane-wave PAW DFT in our DFT code, with a smooth cutoff about 540 eV, Gaussian smearing of 0.05 eV, a dipole correction and a search for lower electronic states at each minimum and top. Structures, and every value that names no other method, are from r²SCAN+rVV10 on a shifted 2×2 k-mesh, at its own lattice constant. The values of HSE06+rVV10, rev-vdW-DF2, RPBE are single points at those structures, and not their own minima or saddles. HSE06's rVV10 has our DFT code's own fitted damping. RPBE has no dispersion. Each value under energies includes the change that r²SCAN+rVV10 gave on a shifted 4×4 k-mesh. The periodic cell is neutral, with one guest, and the sheet free-standing, with no substrate, metal film or field. Energies are static, with no zero-point or thermal terms, and with collinear spin and no spin–orbit coupling.", "search": "The learned potential PET-MAD-S 1.6 proposed the structures: it dropped the atom on up to ten spots of each face (or of one, where they're alike) and put it at 16 random places in the sheet, all within 3.4 Å of the defect's middle. The minima and tops given here were then relaxed in r²SCAN+rVV10, with every atom free and the cell fixed, the tops by a climbing elastic band. The atom was also dropped into the widest channel in r²SCAN+rVV10 itself. The path is the lowest over all those hops, which may be joined through copies by symmetry. Hops that looked far lower than the highest weren't climbed. No path was tried on which the atom stays behind in place of one of the sheet's, so a lower route may exist.", "lab_check": "The barriers are unchecked, as we found no measured one for a metal's passage through a known opening. Against related measurements, mostly on supported sheets or bulk crystals, r²SCAN+rVV10 missed two of our marks. Taking a top under the free atom's energy plus 0.3 eV as passable, it gave 4 of 5 reported outcomes (3 of them inferred with DFT's help), but not the only one that was blocked, Au at bilayer silica. For K on graphene it gave a binding 46% (0.46 eV) stronger, and a height just over 7% lower, than those on graphite, against marks of 25% and 7%. It met our marks on 6 bond lengths in graphene's holes (1.2% off on average; 4 are EXAFS fits of N-doped carbon powders) and on adatoms' sites and magnetism (5 of 6 right, but not Co's site).", "known_errors": "The search can miss a lower path or minimum. A second one, with other random starts and twice the effort, moved 5 of 58 random cases' barriers by over 0.1 eV: one down by 0.4 eV (53%), and four up by 8 to 14%. Another learned potential led DFT to a barrier over 0.1 eV lower in 2 of 27 (by 4 to 5%), and to such a deeper minimum in 1 of 28 (by 7% of its binding). Cells about twice as large moved 10 barriers by 0.05 eV on average (1.5% of their mean, but 45% of the smallest), and their binding energies by up to 7%, though the cases that depend most on the k-mesh weren't among them. In 4 cases VASP, on the same structures, differed by up to 0.02 eV in the barrier (at most 8%) and up to 0.13 eV in the binding energy (29% of that one).", "definitions": "A minimum counts if the guest has pulled none of the sheet's atoms from its place and lies within 4.2 Å of the defect's axis, or else only where no other was found. A landing is the lowest such one that an atom dropped from that side relaxed into, which can lie within the sheet, or at which the proposed paths stopped at over 0.5 Å from the middle on that side, if the way from there has the same top. A barrier is the path's top over that landing, so it leaves out the energy to get away again afterwards. The binding energy is the free atom's and the empty sheet's, less that of the deepest minimum that counts, which needn't lie on the path. A height is over the sheet's middle plane, as that lies about the atom. The solid metal is hcp Sc.", "empty_sheet": {"cell": "C60O6", "unstrained_lattice_constant_A": 2.455, "faces_are_alike": true, "widest_straight_channel_radius_to_the_nuclei_A": 2.83, "buckling_A": 0.0, "cell_moment_muB": {"r²SCAN+rVV10": 0.0, "HSE06+rVV10": 0.0, "rev-vdW-DF2": 0.0, "RPBE": 0.0}, "work_function_of_the_upper_face_eV": 4.06, "about": "This is the lowest form that was found from starts near the plain cut. One whose atoms have hopped to other sites could be lower.", "largest_move_as_the_opening_relaxed_A": 0.04}, "free_atom_moment_muB": {"r²SCAN+rVV10": 1.0, "HSE06+rVV10": 1.0, "rev-vdW-DF2": 1.0, "RPBE": 1.0}, "outcome": "From above the atom relaxes as far as it does from below, so no barrier was found on the way in. What holds it back is the depth of its minimum. In r²SCAN+rVV10 the opening holds the atom 0.5 eV more tightly than the perfect sheet does, so getting away costs more than passing.", "energies": {"barrier_from_above_eV": {"r²SCAN+rVV10": 0.0}, "binding_energy_eV": {"r²SCAN+rVV10": 2.04, "HSE06+rVV10": 1.61, "rev-vdW-DF2": 1.86, "RPBE": 1.22}, "deepest_minimum_over_the_solid_metal_eV": {"r²SCAN+rVV10": 2.15}, "deepest_minimum_over_an_adatom_on_the_perfect_sheet_eV": {"r²SCAN+rVV10": -0.49, "HSE06+rVV10": -0.41, "rev-vdW-DF2": -0.31, "RPBE": -0.36}}, "agreement": {"binding_energy": "The 4 functionals span 0.82 eV (40% of r²SCAN+rVV10's value), and agree on the sign."}, "landing_from_above": {"height_A": -0.0, "nearest_neighbours_A": {"O": [2.4, 2.41]}, "guest_hirshfeld_moment_muB": 1.71, "guest_bader_charge_e": 1.06, "largest_move_of_a_sheet_atom_A": 0.04, "cell_moment_muB": {"r²SCAN+rVV10": 1.79, "HSE06+rVV10": 2.0, "rev-vdW-DF2": 1.77, "RPBE": 1.74}, "about_the_moments": "On so coarse a k-mesh a hybrid can give a sheet with little or no gap a false moment.", "work_function_of_the_upper_face_eV": 3.23}, "structures": {"about": "Cartesian positions in Å, from r²SCAN+rVV10, of the guest and of 24 of the sheet's atoms about its way.", "cell": [[14.728, 0.0, 0.0], [-7.364, 12.755, 0.0], [0.0, 0.0, 14.0]], "empty": ["C -1.21 3.51 0.00", "O 0.00 2.83 0.00", "C 2.43 -2.80 0.00", "C 3.66 -3.53 0.00", "O 2.45 -1.41 0.00", "O 2.45 1.41 0.00", "C 3.64 0.70 0.00", "C 1.21 3.51 0.00", "C 2.43 2.80 0.00", "C 3.64 -0.70 0.00", "C -3.66 -3.53 0.00", "C -4.89 -1.40 0.00", "C -4.89 1.40 0.00", "C -3.64 0.70 0.00", "C -1.23 -4.93 0.00", "C -2.43 -2.80 0.00", "C -1.21 -3.51 0.00", "C -3.64 -0.70 0.00", "O -2.45 -1.41 0.00", "O -2.45 1.41 0.00", "C -2.43 2.80 0.00", "C 1.23 -4.93 0.00", "O 0.00 -2.83 0.00", "C 1.21 -3.51 0.00"], "landing_from_above": ["Sc -0.23 -0.38 -0.01", "C -1.22 3.51 0.00", "O 0.00 2.80 0.00", "C 2.43 -2.81 -0.01", "C 3.66 -3.53 0.00", "O 2.42 -1.40 -0.01", "O 2.43 1.40 0.00", "C 3.65 0.70 0.00", "C 1.22 3.50 0.00", "C 2.43 2.81 0.00", "C 3.65 -0.70 0.00", "C -3.67 -3.53 0.00", "C -4.88 -1.41 0.00", "C -4.88 1.41 0.00", "C -3.65 0.70 -0.01", "C -1.22 -4.94 0.00", "C -2.43 -2.82 -0.01", "C -1.23 -3.52 -0.01", "C -3.65 -0.69 -0.01", "O -2.41 -1.40 -0.01", "O -2.43 1.40 -0.01", "C -2.43 2.81 0.00", "C 1.22 -4.93 0.00", "O -0.01 -2.79 -0.01", "C 1.23 -3.51 -0.01"]}, "run_times": ["relaxation with r²SCAN+rVV10 in our DFT code (2 atoms): 4 s on 8 vCPUs (AMD EPYC).", "starting structures, relaxed by the learned potential PET-MAD-S 1.6 (66 atoms): 47 s on 4 vCPUs (AMD EPYC).", "r²SCAN+rVV10 relaxations in our DFT code, with searches for lower electronic states, 8 runs (66 to 67 atoms): 65 to 684 s each on 16 vCPUs (AMD EPYC, AMD EPYC 9755, Intel Xeon).", "a search for resting places and paths, by the learned potential PET-MAD-S 1.6 (67 atoms): 126 s on 8 vCPUs (AMD EPYC).", "single points in our DFT code, with searches for lower electronic states, by r²SCAN+rVV10, rev-vdW-DF2, RPBE, 3 runs (1 to 67 atoms): 47 to 684 s each on 16 vCPUs (AMD EPYC, Intel Xeon).", "HSE06+rVV10 single point in our DFT code, started from r²SCAN+rVV10's, with searches for lower electronic states (67 atoms): 51 s on one H100.", "HSE06+rVV10 single point in our DFT code, started from r²SCAN+rVV10's, with searches for lower electronic states, 2 runs (1 to 66 atoms): 16 to 24 s each on one H200.", "r²SCAN+rVV10 relaxation of the solid metal in our DFT code (2 atoms): 23 s on 8 vCPUs (AMD EPYC)."]}